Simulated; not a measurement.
{"formula": "PbCdMnF6", "space_group": "P-31c", "property": "band gap", "method": {"name": "HSE06, without phonons or spin–orbit coupling, but for the values that name the coupling", "program": "dft", "known_error": "In our tests on 44 magnetic insulators of 3d metals, HSE06 missed the measured gap, mostly an edge of absorption, by 0.7 eV on average, and was usually too wide."}, "notes": ["The least direct gap is taken within one spin.", "HSE06's band edges were sought on its k-mesh, at points where the ground state's bands lie at or near their edges, and where its own levels pointed to a narrower gap. So a place that symmetry doesn't fix is usually taken from those bands, and is only rough.", "Excitations within a partly filled d shell can absorb light far below this gap.", "That is with the moments along c, and is only an estimate, since a magnet's band edges may be other states in the two methods.", "Coordinates of k are in the reciprocal axes of the conventional cell.", "The remaining notes are on the crystal's structure and ground state.", "r²SCAN+U can choose the wrong magnetic order, or give one to a crystal that really has none."], "caution": "The crystal's structure or ground state is in some doubt; see the notes after the results.", "structure": {"cell": {"a": 5.743, "c": 10.176}, "sites": [["Pb", "2b", 0, 0, 0], ["Cd", "2c", "1/3", "2/3", 0.25], ["Mn", "2d", "2/3", "1/3", 0.25], ["F", "12i", 0.0146, 0.3611, 0.6385]], "relaxed_in": "r²SCAN+U (U = 1.7 eV on Mn)", "starting_structure": "a calculated one from the Alexandria database"}, "values": {"band_gap_eV": 3.94, "gap_type": "indirect", "valence_top_at": "near k = (0.66, −0.32, 0.35)", "conduction_bottom_at": "Γ", "least_direct_gap_eV": 4.25, "least_direct_gap_at": "Γ", "band_gap_with_spin_orbit_eV": 3.75, "sizes_of_the_largest_moments_within_atomic_spheres_μB": {"Mn": 4.28}}, "ground_state": {"method": "r²SCAN+U", "program": "dft", "energy_above_hull_meV_per_atom": 46, "band_gap_eV": 2.89, "band_gap_with_spin_orbit_eV": 2.7, "magnetic_order": "ferromagnetic", "kind_of_order_is_decided_in_this_method": false}, "notes_on_the_results": {"notes": ["Both edges belong to the majority spin.", "The gap with spin–orbit coupling is HSE06's, less the 0.19 eV that the coupling takes from the gap in r²SCAN+U on this structure.", "The remaining notes are on the crystal's structure and ground state.", "The magnetic order is undecided, since the lowest states are too close to rank with confidence.", "The gap depends on the order: in r²SCAN+U and on the same k-points, another state, with opposed spins and no net moment, has a gap that is 0.20 eV wider."]}, "run_times": {"this_property": ["HSE06 single point with band energies (18 atoms, 32 k-points, bands at 2 k-points, spin-polarised): 91 s on 16 vCPUs (Intel Xeon)."]}}